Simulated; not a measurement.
{"formula": "Ta7S12", "space_group": "C2/m", "property": "magnetic moments under pressure", "method": {"name": "r²SCAN+rVV10, from cells of slightly less and more volume with the shape and atoms relaxed, at 0 K", "program": "dft", "known_error": "In our tests of r²SCAN on three strongly magnetic metals, the net moment's fall with pressure was within 12% of the measured one in two of them, but three times too small in YFe₂, and in 29 crystals whose d ln m/d ln V was 1 or more, another meta-GGA found no magnetic order in half, and typically differed by a factor of two in the rest."}, "notes": ["Those differ slightly, which adds to the error of any difference between the runs, and can by itself fail a check.", "Its molecules, chains or layers are only weakly bound to one another, so the modulus, and any slope per GPa, is rough.", "The values leave out spin–orbit coupling.", "The remaining notes are on the crystal's structure and ground state.", "The magnetic orders were compared without spin–orbit coupling, which is strong on Ta, and can change which is lowest.", "r²SCAN+rVV10 can give a metal moments that are too large, or that the real one lacks, and can choose the wrong order."], "caution": "Some of these results are doubtful; see the notes after them.", "values": {"log_moment_slope_with_log_volume": 3.08, "hydrostatic_bulk_modulus_GPa": 64.0}, "structure": {"cell": {"a": 5.731, "b": 9.923, "c": 12.541, "beta": 98.79}, "sites": [["Ta", "2a", 0, 0, 0], ["Ta", "4i", 0.0849, 0, 0.254], ["Ta", "8j", 0.0842, 0.3333, 0.252], ["S", "4i", 0.2085, 0, 0.6225], ["S", "4i", 0.2928, 0, 0.8767], ["S", "8j", 0.2082, 0.167, 0.1233], ["S", "8j", 0.2063, 0.3326, 0.6226]], "relaxed_in": "r²SCAN+rVV10", "starting_structure": "a calculated one from the Materials Project"}, "ground_state": {"method": "r²SCAN+rVV10", "program": "dft", "energy_above_hull_meV_per_atom": 17, "magnetic_order": "antiferromagnetic", "kind_of_order_is_decided_in_this_method": false}, "notes_on_the_results": {"notes": ["With 2% less and more volume (steps of 0.02 in ln V), and the shape and atoms relaxed, in the same magnetic order, the pressure changes by +1.45 and −1.11 GPa, which is a bulk modulus of 64.0 GPa. Each 1% of volume changes a by 0.19%, b by 0.19% and c by 0.61%, and the angles too.", "The integral of the spin density's size, which is 0.06 μB per atom, changes by −6.96% when squeezed and by +5.37% when stretched, so d ln m/d ln V is 3.08.", "Its elastic constants didn't settle whether the structure is mechanically stable, and these results are for it with its symmetry kept.", "The remaining notes are on the crystal's structure and ground state.", "The magnetic order is undecided, since the lowest states are too close to rank with confidence."]}, "run_times": {"this_property": ["r²SCAN+rVV10 relaxation in a fixed cell, 8 runs (38 atoms, 144 k-points, spin-polarised): from 2.3 min (4 steps) to 5.4 min (5 steps) on 16 vCPUs (AMD EPYC), summing to 27 min.", "r²SCAN+rVV10 relaxation in a fixed cell (38 atoms, 144 k-points, spin-polarised, 5 steps): 54 min on 16 vCPUs (AMD EPYC).", "Together these used 22 vCPU-hours."]}}